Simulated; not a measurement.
{"formula": "PtSn2", "space_group": "Fm-3m", "property": "phonon-limited electrical resistivity", "method": {"name": "Harmonic phonons and their coupling to the electrons by linear response in PBEsol, with spin–orbit coupling, and then the Boltzmann equation, whose result our own script scales to the converged plasma energy", "program": "dft", "known_error": "In our tests on 16 heavy metals it gave 0.6 to 1.3 times the measured resistivities, and typically 0.85 times."}, "notes": ["The mesh of phonons stands for a supercell 14 Å wide. The electrons' smearing of 0.4 eV, with which the phonons were calculated, can hide a weak charge-density wave.", "The wire is a square one, whose walls scatter every electron diffusely.", "In our tests on 19 superconductors, which were without spin–orbit coupling, λ in PBEsol missed the value inferred from experiment by a factor of 1.4 on average.", "It's in PBEsol since the DFT code's linear response in r²SCAN doesn't take spin–orbit coupling."], "caution": "Some of these results are doubtful; see the notes after them.", "values": {"resistivity_300K_microohm_cm": 15, "resistivity_rise_300K_percent_per_K": 0.34, "resistivity_77K_microohm_cm": 3.0, "resistivity_of_8nm_wire_along_best_of_three_axes_300K_microohm_cm": 26, "current_weighted_mean_free_path_300K_nm": 11, "drude_lifetime_300K_fs": 12, "electronic_thermal_conductivity_by_wiedemann_franz_300K_W_per_m_K": 50, "plasma_energy_eV": 5.4, "root_mean_square_fermi_speed_1e6_m_per_s": 0.85, "states_of_both_spins_at_fermi_level_per_eV_per_atom": 0.34, "electron_phonon_coupling_lambda": 0.35, "transport_electron_phonon_coupling": 0.36, "phonon_energy_below_which_half_of_the_transport_coupling_lies_meV": 9.4}, "structure": {"cell": {"a": 6.48}, "sites": [["Pt", "4a", 0, 0, 0], ["Sn", "8c", 0.25, 0.25, 0.25]], "relaxed_in": "r²SCAN", "starting_structure": "a measured one from the Crystallography Open Database"}, "ground_state": {"method": "r²SCAN", "program": "dft", "energy_above_hull_meV_per_atom": 0, "magnetic_order": "none"}, "notes_on_the_results": {"notes": ["The values aren't for the structure given, but for the one to which it relaxes again in PBEsol without spin–orbit coupling, where its volume is 1.2% smaller.", "In μΩ cm, the resistivity is 1207 times the transport coupling, λ_tr, over the square of the plasma energy in eV, times 0.98 for how fully 300 K excites the phonons, and times 0.99 for the rest: the current favours the states that scatter least, and the bands change within kT of the Fermi level. The rise with temperature and the value at 77 K are by Ziman's formula, which at 77 K lay 10 to 80% above the full Boltzmann equation in our tests.", "The mean free path isn't scaled to the converged plasma energy, and its convergence with the mesh for the Fermi surface wasn't checked. With an eighth of the points on the mesh for the Fermi surface, the resistivity comes out 1% lower, and the wire's differs by 1%. The full mesh's density of states is within 3% of the converged one. The phonons' own mesh wasn't refined. The phonons were calculated directly at none of the wavevectors that would double the primitive cell, so an instability there could be missed."]}, "run_times": {"this_property": ["PBEsol single point (3 atoms, 5×5×5 k-mesh): 1 s on 4 vCPUs (AMD EPYC).", "PBEsol relaxation, 2 runs (3 atoms): 7 s (15×15×15 k-mesh, 4 steps) and 9 s (8×8×8 k-mesh, 5 steps) on 4 vCPUs (AMD EPYC).", "PBEsol+SOC DFPT electron–phonon coupling with its ground state, Boltzmann resistivity and Eliashberg equations (3 atoms, 9×9×9 k-mesh, 3×3×3 q-mesh, 26×26×26 fine k- and q-mesh): 3.9 min on 60 vCPUs (AMD EPYC).", "Together these used 3.9 vCPU-hours."]}}